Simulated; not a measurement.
{"formula": "VAu4", "space_group": "I4/m", "property": "shifts of the vibrations at Γ with pressure", "method": {"name": "harmonic modes at Γ, from force constants by displacements in r²SCAN, in cells with 2% less and more volume, with the shape and atoms relaxed, in the same magnetic order", "program": "The DFT code, with our own scripts for the modes and their slopes", "known_error": "In our only test on a metal, Sb, the slope was nearly twice the measured one, while in 14 insulators without moments, half of 62 measured slopes, all under 10 cm⁻¹ per GPa, were met within 0.4."}, "notes": ["A Grüneisen parameter is −d ln ν/d ln V, and a slope is that times the frequency over the bulk modulus, both at zero pressure and 0 K.", "In our tests, two codes' Grüneisen parameters differed by up to 0.15 for lines above 170 cm⁻¹, and mostly by up to 0.4 for those from 90 to 150, and none under 90 was compared. For a line near 90 cm⁻¹ that pressure softens fast, they were −5.9 and −4.4.", "The magnetic order lowers the symmetry, and so splits some lines. Their means are given.", "The k-points can move a metal's low modes far: in our tests a denser mesh raised one by half in one metal, and made a large imaginary one real in another.", "The values leave out spin–orbit coupling.", "The remaining notes are on the crystal's structure and ground state.", "r²SCAN can give a metal moments that are too large, or that the real one lacks, and can choose the wrong order."], "caution": "Some of these results are doubtful; see the notes after them.", "values": {"highest_mode_slope_cm-1_per_GPa": 2.9, "highest_mode_gruneisen_parameter": 2.27, "least_gruneisen_parameter_of_modes_from_50_cm-1": 2.27, "modes": [{"frequency_cm-1": 67, "symmetry": "Bg", "allowed_in": "Raman", "gruneisen_parameter": 3.8, "slope_cm-1_per_GPa": 1.7, "kinetic_energy_and_motion": "Au 100%"}, {"frequency_cm-1": 89, "symmetry": "Ag", "allowed_in": "Raman", "gruneisen_parameter": 2.7, "slope_cm-1_per_GPa": 1.6, "kinetic_energy_and_motion": "Au 100%"}, {"frequency_cm-1": 93, "symmetry": "Bu", "allowed_in": "neither Raman nor infrared", "gruneisen_parameter": 3.6, "slope_cm-1_per_GPa": 2.3, "kinetic_energy_and_motion": "Au 100%"}, {"frequency_cm-1": 102, "symmetry": "Eu", "allowed_in": "infrared", "gruneisen_parameter": 3.0, "slope_cm-1_per_GPa": 2.1, "kinetic_energy_and_motion": "Au 93%"}, {"frequency_cm-1": 110, "symmetry": "Eg", "allowed_in": "Raman", "gruneisen_parameter": 2.9, "slope_cm-1_per_GPa": 2.2, "kinetic_energy_and_motion": "Au 100%"}, {"frequency_cm-1": 125, "symmetry": "Ag", "allowed_in": "Raman", "gruneisen_parameter": 3.2, "slope_cm-1_per_GPa": 2.7, "kinetic_energy_and_motion": "Au 100%"}, {"frequency_cm-1": 142, "symmetry": "Bg", "allowed_in": "Raman", "gruneisen_parameter": 2.6, "slope_cm-1_per_GPa": 2.5, "kinetic_energy_and_motion": "Au 100%"}, {"frequency_cm-1": 187, "symmetry": "Eu", "allowed_in": "infrared", "gruneisen_parameter": 2.48, "slope_cm-1_per_GPa": 3.2, "kinetic_energy_and_motion": "V 87%"}, {"frequency_cm-1": 187, "symmetry": "Au", "allowed_in": "infrared", "gruneisen_parameter": 2.27, "slope_cm-1_per_GPa": 2.9, "kinetic_energy_and_motion": "V 94%"}], "bulk_modulus_GPa": 146, "percent_change_of_axes_for_1_percent_of_volume": {"a": 0.39, "c": 0.22}}, "structure": {"cell": {"a": 6.523, "c": 3.997}, "sites": [["V", "2a", 0, 0, 0], ["Au", "8h", 0.2052, 0.3968, 0]], "relaxed_in": "r²SCAN", "starting_structure": "a calculated one from the Materials Project"}, "ground_state": {"method": "r²SCAN", "program": "dft", "energy_above_hull_meV_per_atom": 17, "magnetic_order": "antiferromagnetic"}, "notes_on_the_results": {"notes": ["If it's really a metal, free electrons largely hide the infrared lines.", "A separate calculation of its harmonic spectrum, by frozen waves, found no imaginary mode at its own wavevectors.", "The remaining notes are on the crystal's structure and ground state.", "In its magnetic order, a distortion strains the crystal by up to 0.4% and shifts atoms by up to 0.02 Å, which is averaged out in the structure that is given."]}, "run_times": {"this_property": ["r²SCAN relaxation in a fixed cell, 7 runs (10 atoms, 588 k-points, spin-polarised): from 34 s (1 step) to 53 s (3 steps) on 16 vCPUs (AMD EPYC), summing to 5.2 min.", "r²SCAN finite-difference Γ-point phonons with their ground state, 3 runs (10 atoms, 588 k-points, spin-polarised): 26 to 32 min each on 16 vCPUs (AMD EPYC), summing to 86 min.", "Together these used 24 vCPU-hours."]}}